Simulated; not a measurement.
{"formula": "Nb12RuIn3", "space_group": "Pmmm", "property": "relaxed structure and formation energy", "method": {"name": "r²SCAN", "program": "dft", "known_error": "On alloys and other crystals with few anions or none in our tests, it missed measured formation enthalpies by 0.05 eV per atom and volumes by 1.5% on average. Its competing phases and elements may have used any of our builds. Put on one zero, their energies agreed within 0.13 meV per atom in nine of ten, but about one magnetic run in fifty ended in another state."}, "notes": ["A learned potential took the relaxation's first steps, and DFT finished it. No distortion of lower symmetry was looked for, except any that an order of spins or orbitals brings, so the crystal may be unstable against one.", "The hull is built from a list of measured and predicted phases of these elements, in the same method. Most of those were relaxed by a learned potential and then loosely by DFT, which in a few left the potential's cell as it was.", "In our tests the cohesive energies of 22 transition metals missed by 0.4 eV per atom on average, and a compound carries its elements' errors in proportion.", "The states at the Fermi level are averaged over about 0.1 eV.", "A label such as Nb1 counts that element's sites, in the structure's order.", "The formation energy is relative to bcc Nb, hcp Ru and tetragonal In.", "Our list of phases has no other structure of this formula, so none was compared."], "structure": {"cell": {"a": 5.248, "b": 5.261, "c": 10.569}, "sites": [["Nb", "2i", 0.2582, 0, 0], ["Nb", "2j", 0.2449, 0, 0.5], ["Nb", "2r", 0, 0.5, 0.1158], ["Nb", "2r", 0, 0.5, 0.3694], ["Nb", "4v", 0.5, 0.2576, 0.2408], ["Ru", "1f", 0.5, 0.5, 0], ["In", "1h", 0.5, 0.5, 0.5], ["In", "2q", 0, 0, 0.2499]], "relaxed_in": "r²SCAN", "before_relaxation": {"source": "a calculated one from the Alexandria database", "space_group": "Pmmm", "cell": {"a": 5.289, "b": 5.291, "c": 10.598}, "sites": [["Nb", "2i", 0.2571, 0, 0], ["Nb", "2j", 0.2458, 0, 0.5], ["Nb", "2r", 0, 0.5, 0.1178], ["Nb", "2r", 0, 0.5, 0.3709], ["Nb", "4v", 0.5, 0.2563, 0.2402], ["Ru", "1f", 0.5, 0.5, 0], ["In", "1h", 0.5, 0.5, 0.5], ["In", "2q", 0, 0, 0.2505]]}}, "values": {"formation_energy_eV_per_atom": -0.113, "energy_above_hull_meV_per_atom": 13, "cohesive_energy_eV_per_atom": 5.78, "band_gap_eV": 0.0, "states_at_fermi_level_per_eV_per_atom": 0.85, "unenhanced_sommerfeld_coefficient_mJ_per_K2_per_mol_of_atoms": 2.0, "density_g_per_cm3": 8.88, "volume_Å3_per_atom": 18.24, "magnetic_order": "none", "dimensions_of_bonding": 3, "is_polar": false, "nearest_neighbours_Å": {"Nb–Nb": 2.45, "Nb–Ru": 2.85, "Nb–In": 2.92}, "neighbours": {"Nb1 and Nb3": "10 Nb (2 at 2.45 to 2.71 and 8 at 3.15 to 3.20 Å), 2 Ru at 2.90 to 2.92 Å and 2 In at 2.97 to 2.99 Å", "Nb2": "10 Nb (2 at 2.57 to 2.68 and 8 at 3.24 to 3.34 Å) and 4 In (2 at 2.94 and 2 at 2.95 Å)", "Nb4": "10 Nb (2 at 2.68 to 2.76 and 8 at 3.22 to 3.24 Å) and 4 In (2 at 2.92 and 2 at 2.96 Å)", "Nb5": "10 Nb (2 at 2.55 to 2.71 and 8 at 3.15 to 3.34 Å), 1 Ru at 2.85 Å and 3 In (2 at 2.95 and 1 at 3.02 Å)", "Ru": "12 Nb (4 at 2.85, 4 at 2.90 and 4 at 2.92 Å) [distorted icosahedron]", "In1": "12 Nb (4 at 2.95, 4 at 2.96 and 4 at 3.02 Å) [icosahedron]", "In2": "12 Nb at 2.92 to 2.99 Å [icosahedron]"}, "lowest_mixture_of_other_formulas": [{"formula": "Nb3In", "space_group": "P4/mmm", "share_of_atoms": 0.75, "formation_energy_eV_per_atom": -0.085, "structure_is_from": "Alexandria"}, {"formula": "Nb3Ru", "space_group": "P4/mmm", "share_of_atoms": 0.25, "formation_energy_eV_per_atom": -0.247, "structure_is_from": "OQMD"}], "energy_above_that_mixture_meV_per_atom": 13}, "notes_on_the_results": {"notes": ["No lower state came from starting with parallel or opposed spins."]}, "run_times": {"relaxation_and_ground_state": ["The learned potential PET-MAD, first guess at the structure, which DFT may not use (16 atoms): 12 s on 4 vCPUs (Intel Xeon).", "r²SCAN single point, 2 runs (16 atoms): 25 s (36 k-points, spin-polarised) and 34 s (144 k-points, light settings) on 4 vCPUs (Intel Xeon).", "r²SCAN single point, 10 runs (16 atoms): from 9 s to 77 s (both of those: 144 k-points, spin-polarised, light settings) on 16 vCPUs, summing to 4.6 min.", "r²SCAN relaxation (16 atoms, 144 k-points, 6 steps): 18 s on 16 vCPUs (Intel Xeon).", "r²SCAN single point with band energies (16 atoms, 168 k-points, bands at 162 k-points): 18 s on 16 vCPUs (Intel Xeon).", "Together these used 87 vCPU-minutes."]}}